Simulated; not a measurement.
{"material": "amorphous SiO₂/largely crystalline HfO₂ with an oxide layer of 75% Tb and 25% P", "family": "dipole layers between amorphous silica and largely crystalline hafnia", "design": {"dopant": "Tb", "codopant": "P", "share": 25}, "added_cations_1e14_per_cm2": {"P": 1.81, "Tb": 5.44}, "method": "Learned potentials made this structure. NEP89 quenched the two films, and PET-MAD relaxed them, and then, with every mass set to 25 u, melted the middle of the stack at 5000 K, held it at 3200 K for 4.5 ps, cooled it to 1400 K in 9 ps and then to 100 K, and relaxed it. r²SCAN in our DFT code at 500 eV (PAW, Γ point, dipole correction) then relaxed it for up to 12 steps, towards 0.12 eV/Å. Atoms tagged 0 stayed where the potentials put them, and those tagged 2 moved as one body. The undoped stacks' and crystalline oxides' values were calculated beforehand in our DFT code, with the same PAW files. A threshold shift is the vacuum step of a blank, which is the same stack with a layer of HfO₂, less this stack's. The learned potential is poor for open 4f shells, so it melted Y in place of Tb, and only the DFT relaxation tells the two apart. There Tb is trivalent, with its 4f electrons held in the core, so their levels are left out of the gap. In trials with P alone, no chain of bonds joined the silica to the hafnia in 3 of 16 cells. The shift of such a cell is that of two separate faces with the oxide between them, and not of a bonded gate stack.", "check_against_measurements": "This method missed its check: for six elements, differences between mean shifts were 0.32 V off, where 0.25 was allowed and predicting no change gives 0.44. That supports a large change's direction, and not its size. The other quantities are unchecked. No measured shift was compared for P. No measured shift was compared for Tb.", "limits": "There is no silicon channel, gate metal or fixed charge, and the layer was put at the interface by hand. The potentials have no explicit long-range electrostatics. PET-MAD's energies favour large dipoles more than r²SCAN's do, so it probably exaggerates differences between layers. The slab's free faces can set its gap. The melt's height is fixed by an assumed volume for each oxide, which the added thickness mostly repeats.", "note": "This is one small glass. Its step scatters from glass to glass by 0.6 to 1.2 V, depending on the layer, so only the mean of many is a prediction. A state's shares are as our DFT code divides it among the atoms, and another division would give other shares.", "caution": "Some of these results are doubtful; see the notes after them.", "zero_of_the_shifts": "The blank only adds HfO₂ to HfO₂, which should shift nothing, yet its vacuum step lies 0.26 ± 0.05 V from that of the stack with no layer, for an unknown cause. So the zero of these shifts is unsure by about that much, and those from the blank were mostly more negative than the measured ones.", "threshold_shift_of_all_cells_V": {"mean": -0.314, "standard_error": 0.079, "cells": 126, "mean_from_the_stack_with_no_layer": -0.048}, "r2SCAN": {"vacuum_step_hafnia_less_silica_eV": -0.806, "slab_gap_eV": 4.127, "highest_filled_state_shares": {"Si": 0.0, "O": 0.95, "Hf": 0.04, "Tb": 0.01, "P": 0.0}, "lowest_empty_state_shares": {"Si": 0.0, "O": 0.41, "Hf": 0.59, "Tb": 0.01, "P": 0.0}, "threshold_shift_V": -0.587, "largest_force_left_eV_per_angstrom": 0.556, "dopants": {"P": {"effective_coordination_number": 3.96, "oxygen_bond_angstrom": 1.548, "share_of_its_oxygens_on_Si": 0.12, "share_of_its_oxygens_on_Hf": 0.38}, "Tb": {"effective_coordination_number": 5.5, "oxygen_bond_angstrom": 2.297, "share_of_its_oxygens_on_Si": 0.24, "share_of_its_oxygens_on_Hf": 0.64}}, "Si_O_Si_bridges": 43, "oxygens_on_one_Si": 9, "O_O_bonds": 0}, "structure_from_the_learned_potentials": {"cell_angstrom": [10.5, 10.5, 29.0], "elements": "Si O O O O O O O O O Si Si O Si O O O O O Si O O Si Si Si O O Si O O O O O Si Si Si Si O O O Si O Si O O Si O Si O O O O O O O Si Si O O Si O Si Si O O Si O O O O O Si Hf Hf O Hf Hf O O O Hf O Hf O O O O O O O O O O O Hf Hf O O O O O O O O O O O Hf O O O Hf O Hf Hf O Hf O O Hf O Hf Hf O O Hf O O Hf O O Hf Hf O Hf O O O Hf O Hf O O Hf O Tb Tb O O Tb O O O O Tb O P O O Tb O O O P O Tb", "tags": "0100100000001111101000011001101000111101010101101010101100100110000111101112121222122222222111221122211212211212121112121222111221112121111212211111111111111111111111", "positions_angstrom": [[1.001, 0.464, 6.032], [9.585, 1.626, 12.409], [0.733, 9.462, 5.405], [10.414, 1.648, 5.691], [2.954, 10.17, 11.356], [9.079, 9.995, 8.369], [3.467, 5.588, 7.244], [7.79, 6.24, 5.044], [2.524, 7.428, 5.419], [0.857, 7.606, 7.357], [3.625, 1.691, 6.496], [9.263, 5.832, 5.627], [7.629, 3.38, 12.221], [3.216, 8.72, 11.95], [3.07, 3.103, 14.493], [4.739, 1.549, 16.429], [6.869, 6.194, 13.882], [1.061, 4.887, 7.594], [2.637, 8.766, 13.48], [0.24, 6.236, 7.987], [2.949, 3.075, 6.982], [9.174, 3.035, 7.724], [0.988, 7.881, 5.755], [9.305, 5.331, 10.47], [2.78, 3.753, 10.944], [4.939, 6.402, 5.096], [7.831, 2.153, 5.666], [8.79, 2.735, 11.368], [10.405, 6.197, 9.566], [4.55, 7.909, 7.176], [4.66, 1.343, 10.19], [6.599, 3.22, 7.724], [0.977, 0.293, 7.638], [2.572, 4.368, 7.857], [4.225, 2.983, 13.354], [0.042, 10.418, 8.888], [2.192, 6.232, 12.247], [7.169, 9.074, 10.253], [10.41, 6.859, 5.034], [4.869, 8.392, 11.835], [3.802, 6.824, 6.211], [8.13, 2.253, 9.919], [9.294, 2.764, 6.1], [8.082, 4.838, 9.435], [5.089, 1.95, 5.828], [5.638, 8.447, 10.379], [2.991, 4.12, 9.39], [7.906, 3.385, 8.701], [9.905, 3.864, 10.938], [3.947, 0.714, 7.729], [4.255, 1.418, 12.829], [9.305, 6.053, 7.251], [0.42, 10.42, 10.348], [6.349, 5.993, 7.206], [2.375, 7.518, 11.237], [3.549, 1.15, 11.369], [7.565, 9.588, 8.7], [6.233, 4.165, 5.269], [1.083, 6.601, 13.414], [6.339, 5.727, 5.599], [6.504, 0.295, 8.474], [4.949, 0.364, 8.93], [1.449, 7.957, 14.28], [2.498, 0.951, 5.584], [7.126, 8.416, 7.681], [6.422, 2.822, 6.137], [9.533, 4.225, 5.374], [8.962, 6.229, 11.755], [5.683, 7.077, 9.512], [2.327, 2.202, 11.092], [4.652, 9.37, 9.471], [5.906, 7.376, 7.911], [5.552, 5.744, 19.525], [8.861, 3.586, 19.781], [8.758, 4.951, 18.376], [8.835, 7.193, 23.537], [5.429, 9.037, 19.624], [1.832, 8.447, 21.953], [0.088, 7.118, 20.141], [1.835, 0.472, 22.147], [3.584, 9.859, 22.436], [5.334, 8.447, 21.955], [7.775, 5.723, 16.945], [0.087, 6.043, 23.96], [3.584, 3.236, 23.908], [8.834, 5.72, 22.151], [0.084, 8.483, 23.909], [5.333, 3.197, 21.951], [7.08, 3.235, 23.907], [7.084, 8.486, 23.912], [3.586, 0.796, 23.961], [8.949, 5.76, 15.346], [3.847, 4.588, 20.329], [6.851, 9.561, 17.783], [3.585, 4.608, 22.436], [0.084, 9.858, 22.439], [4.818, 8.116, 15.282], [3.601, 6.144, 12.997], [0.085, 3.235, 23.906], [7.083, 0.796, 23.966], [1.835, 3.198, 21.951], [7.273, 9.744, 20.334], [0.227, 4.284, 20.275], [3.585, 6.045, 23.964], [4.21, 7.326, 19.526], [8.834, 8.447, 21.955], [5.336, 0.472, 22.147], [2.08, 4.101, 19.322], [3.461, 9.612, 20.309], [5.333, 5.722, 22.148], [6.842, 4.088, 16.28], [7.084, 9.858, 22.441], [3.149, 2.158, 19.51], [1.836, 7.192, 23.535], [5.25, 2.541, 19.869], [7.338, 2.024, 19.725], [3.136, 0.34, 18.572], [8.833, 0.471, 22.152], [8.655, 7.77, 17.731], [5.335, 1.943, 23.535], [5.223, 3.827, 18.347], [8.834, 1.944, 23.536], [5.334, 7.193, 23.537], [7.083, 6.046, 23.961], [5.144, 0.632, 19.225], [1.97, 7.758, 19.869], [4.327, 9.312, 17.7], [0.085, 0.796, 23.962], [1.836, 1.945, 23.534], [4.181, 5.447, 15.837], [9.928, 9.733, 20.085], [8.856, 7.925, 20.008], [7.083, 4.609, 22.436], [1.74, 9.065, 18.405], [0.085, 4.609, 22.436], [0.152, 0.873, 14.711], [6.946, 4.478, 20.368], [5.952, 6.394, 17.651], [8.628, 0.525, 19.263], [1.837, 5.723, 22.145], [4.876, 3.531, 16.314], [3.58, 8.486, 23.906], [8.834, 3.197, 21.953], [4.997, 6.434, 14.315], [1.772, 4.877, 11.523], [1.416, 2.644, 15.727], [0.69, 9.7, 16.437], [8.162, 1.573, 14.526], [10.493, 8.634, 14.455], [5.458, 10.082, 15.99], [10.03, 3.197, 14.376], [1.96, 7.882, 15.815], [2.192, 3.694, 17.412], [7.74, 8.825, 15.576], [3.633, 7.187, 17.145], [9.127, 10.164, 17.32], [8.086, 9.026, 17.027], [2.186, 6.092, 18.74], [9.829, 2.021, 18.985], [8.906, 7.134, 13.693], [5.486, 3.534, 14.203], [6.89, 7.261, 19.962], [1.961, 0.811, 16.936], [9.576, 1.739, 14.002], [4.088, 3.798, 11.929], [7.732, 3.985, 14.213]]}, "structure_after_r2SCAN": {"cell_angstrom": [10.5, 10.5, 29.0], "elements": "Si O O O O O O O O O Si Si O Si O O O O O Si O O Si Si Si O O Si O O O O O Si Si Si Si O O O Si O Si O O Si O Si O O O O O O O Si Si O O Si O Si Si O O Si O O O O O Si Hf Hf O Hf Hf O O O Hf O Hf O O O O O O O O O O O Hf Hf O O O O O O O O O O O Hf O O O Hf O Hf Hf O Hf O O Hf O Hf Hf O O Hf O O Hf O O Hf Hf O Hf O O O Hf O Hf O O Hf O Tb Tb O O Tb O O O O Tb O P O O Tb O O O P O Tb", "tags": "0100100000001111101000011001101000111101010101101010101100100110000111101112121222122222222111221122211212211212121112121222111221112121111212211111111111111111111111", "positions_angstrom": [[1.001, 0.464, 6.032], [9.406, 1.788, 12.445], [0.733, 9.462, 5.405], [10.414, 1.648, 5.691], [2.994, 10.433, 11.3], [9.079, 9.995, 8.369], [3.467, 5.588, 7.244], [7.79, 6.24, 5.044], [2.524, 7.428, 5.419], [0.857, 7.606, 7.357], [3.625, 1.691, 6.496], [9.263, 5.832, 5.627], [7.414, 3.44, 12.076], [3.188, 8.937, 11.737], [2.99, 3.658, 14.247], [4.934, 2.368, 16.305], [6.841, 7.118, 13.383], [1.061, 4.887, 7.594], [2.824, 8.898, 13.307], [0.24, 6.236, 7.987], [2.949, 3.075, 6.982], [9.174, 3.035, 7.724], [0.988, 7.881, 5.755], [9.26, 5.364, 10.443], [2.769, 3.95, 10.926], [4.939, 6.402, 5.096], [7.831, 2.153, 5.666], [8.663, 2.811, 11.351], [10.374, 6.23, 9.56], [4.55, 7.909, 7.176], [4.721, 1.467, 10.171], [6.599, 3.22, 7.724], [0.977, 0.293, 7.638], [2.572, 4.368, 7.857], [4.239, 3.382, 13.263], [0.099, 10.209, 8.853], [2.253, 6.452, 12.142], [7.186, 9.085, 10.258], [10.41, 6.859, 5.034], [4.864, 8.557, 11.788], [3.802, 6.824, 6.211], [8.119, 2.249, 9.888], [9.294, 2.764, 6.1], [8.059, 4.856, 9.393], [5.089, 1.95, 5.828], [5.648, 8.49, 10.344], [2.999, 4.206, 9.366], [7.906, 3.385, 8.701], [9.83, 3.912, 10.95], [3.947, 0.714, 7.729], [4.282, 1.748, 12.845], [9.305, 6.053, 7.251], [0.491, 9.905, 10.28], [6.349, 5.993, 7.206], [2.401, 7.703, 11.043], [3.614, 1.405, 11.381], [7.565, 9.588, 8.7], [6.233, 4.165, 5.269], [1.129, 6.913, 13.262], [6.339, 5.727, 5.599], [6.504, 0.295, 8.474], [4.954, 0.432, 8.945], [1.53, 8.251, 14.132], [2.498, 0.951, 5.584], [7.126, 8.416, 7.681], [6.422, 2.822, 6.137], [9.533, 4.225, 5.374], [8.837, 6.246, 11.716], [5.668, 7.108, 9.513], [2.344, 2.393, 11.099], [4.649, 9.429, 9.477], [5.906, 7.376, 7.911], [6.071, 6.745, 19.144], [9.396, 4.51, 19.21], [9.175, 5.758, 17.727], [9.425, 8.275, 23.071], [5.942, 10.029, 19.208], [2.421, 9.529, 21.487], [0.598, 8.211, 19.731], [2.424, 1.554, 21.682], [4.174, 10.941, 21.971], [5.923, 9.529, 21.489], [8.042, 6.563, 16.426], [0.677, 7.125, 23.495], [4.174, 4.318, 23.442], [9.424, 6.802, 21.685], [0.674, 9.565, 23.444], [5.922, 4.278, 21.486], [7.67, 4.317, 23.441], [7.673, 9.567, 23.446], [4.175, 1.878, 23.495], [9.076, 6.556, 14.743], [4.403, 5.592, 19.915], [7.476, 10.552, 17.304], [4.174, 5.69, 21.97], [0.674, 10.94, 21.973], [5.036, 9.196, 14.859], [3.675, 6.359, 12.83], [0.674, 4.316, 23.44], [7.673, 1.878, 23.5], [2.424, 4.28, 21.486], [7.785, 10.766, 19.89], [0.772, 5.165, 19.737], [4.174, 7.127, 23.498], [4.694, 8.299, 19.198], [9.423, 9.529, 21.489], [5.926, 1.554, 21.681], [2.677, 5.019, 18.93], [4.062, 10.708, 19.847], [5.923, 6.804, 21.682], [7.016, 5.016, 15.758], [7.673, 10.94, 21.975], [3.76, 3.094, 19.13], [2.425, 8.274, 23.069], [5.832, 3.488, 19.48], [7.91, 3.017, 19.43], [3.817, 1.403, 17.959], [9.423, 1.553, 21.686], [9.057, 8.539, 17.29], [5.924, 3.025, 23.069], [5.737, 4.752, 17.961], [9.424, 3.025, 23.07], [5.923, 8.275, 23.071], [7.672, 7.128, 23.495], [5.849, 1.641, 18.741], [2.528, 8.685, 19.472], [4.969, 10.249, 17.303], [0.674, 1.877, 23.496], [2.425, 3.026, 23.069], [4.546, 6.402, 15.431], [10.225, 10.797, 19.212], [9.341, 8.992, 19.525], [7.672, 5.691, 21.97], [2.443, 9.816, 17.881], [0.675, 5.69, 21.97], [0.282, 1.58, 14.577], [7.558, 5.534, 19.899], [6.328, 7.346, 17.253], [8.828, 1.486, 18.462], [2.426, 6.804, 21.679], [4.986, 4.461, 16.06], [4.17, 9.568, 23.441], [9.423, 4.279, 21.487], [5.015, 7.499, 13.842], [1.757, 5.082, 11.468], [1.375, 3.442, 15.683], [1.208, 10.404, 16.055], [8.121, 1.614, 14.62], [10.726, 9.188, 14.136], [6.007, 11.083, 15.483], [9.578, 3.658, 14.239], [2.108, 8.278, 15.622], [2.925, 4.547, 16.99], [7.992, 9.343, 15.16], [4.087, 8.178, 16.819], [9.658, 10.826, 16.587], [8.564, 9.758, 16.489], [2.705, 6.973, 18.394], [10.046, 3.012, 17.982], [8.99, 7.952, 13.215], [5.534, 3.919, 14.048], [7.378, 8.299, 19.508], [2.269, 1.695, 16.62], [9.428, 2.129, 14.022], [4.157, 4.031, 11.752], [7.675, 4.934, 13.617]]}, "notes_on_the_results": {"known_limit": "Where our DFT code holds a lanthanide's 4f shell in the core, it uses pslibrary's PAW files with an added f projector. That projector was set by agreement with VASP, so a repeat in VASP isn't wholly independent. "}, "run_times": ["melt and quench of 2 cells with the learned potential PET-MAD, 64 runs (166 atoms): 2,420 to 5,360 s each on 4 vCPUs (AMD EPYC, Intel Xeon).", "r²SCAN relaxation in our DFT code, 128 runs (166 atoms): 146 to 1,028 s each on 16 vCPUs (AMD EPYC, Intel Xeon).", "HSE06 single point in our DFT code, 4 runs (166 atoms): 544 to 955 s each on 16 vCPUs (AMD EPYC, Intel Xeon)."]}